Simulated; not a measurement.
{"property": "capture of carriers at a defect's level", "host": "silicon", "formula": "Si", "space_group": "Fd-3m", "defect": "As on a site of Si next to C on a site of Si", "symbol": "As_Si–C_Si", "level": "(+1/0)", "series": ["Capture at the levels of As_Si–C_Si in silicon", "Capture at the (+1/0) level of As_Si in silicon, alone and with a neighbouring defect", "Capture at the (+1/0) level of C_Si in silicon, alone and with a neighbouring defect"], "method": "Every value is calculated by DFT, and not measured, in our plane-wave PAW DFT code. Each is under its method's name: the screened hybrid HSE06; DD-r²SCAN, which is r²SCAN with a share of 1/ε∞ = 0.089 of unscreened exact exchange; the middle-range hybrid HISS; or plain r²SCAN, whose gap is too narrow. The cell has 216 sites, on r²SCAN's lattice, with a shifted 2×2×2 k-mesh and smooth cutoffs centred on 390 eV (HSE06, DD-r²SCAN, HISS and r²SCAN). Each charge's start came from a search of many sites, shapes and spins in r²SCAN and HSE06, on an earlier build. HSE06 relaxed those starts. To find two states that a downhill path joins, one charge's structure is then given the other charge and relaxed. Each method relaxed both states at those spins, and followed each along the line through the minima, with closed shells kept unpolarised. Lower electronic states were searched for at both minima's structures, and not at the other points. The points take a looser SCF tolerance than the default, which moved a test's energy by under 0.2 meV. Where the carrier leaves its orbital on the defect, the difference of the two curves is extended as a straight line. Levels have Kumagai and Oba's correction (Phys. Rev. B 89, 195205), and count from that method's own band edges. Cross-sections follow Alkauskas, Yan and Van de Walle (Phys. Rev. B 90, 075202), on each method's anharmonic curves. All take HSE06's electron–phonon coupling with the bands within 26 meV of the edge, uncorrected for the cell's charge, and a point charge's Sommerfeld factor at HSE06's harmonic mean mass. That analysis is by our own code. There is no spin–orbit coupling, dispersion term, vibrational entropy or narrowing of the gap by vibrations.", "lab_check": {"result": "This kind missed most of the marks that were set before it was compared with measurements. Only its levels passed. The figures are HSE06's, mostly for Si, Ge and GaN, and no gate oxide or silicon nitride was checked.", "levels": "Passed in HSE06 and DD-r²SCAN, and missed in the other two. 55 of 57 were found, and missed by 0.13 eV on average (10% of the gap), and by up to 0.67. DD-r²SCAN's missed by 0.13, HISS's by 0.18 and r²SCAN's by 0.28. Differences within a host missed by 0.14 eV, which is 90% of their mean size, though those over 0.2 eV had the right sign in 93% of pairs. The only three in oxides (Ga₂O₃ and ZnO) were all about 0.4 eV too shallow (34 to 71% of their depth). HSE06's gaps of GaN and AlN are 8% too narrow, and the other hybrids' 5 to 16% too wide. Oxides' gaps may be further off.", "relaxation_energies": "Missed. 20 were too large by 0.17 eV on average (53% of the measured mean), as an offset and not a factor, and the other hybrids' were larger still. In GaN about 0.07 eV of that comes from how the measured ones are defined. Changes within a host were good to 28%, and those over 0.1 eV had the right sign in 96% of pairs. Ten phonon energies were 37% too low, largely as they leave out the ions beyond the cell.", "light": "Missed. All 16 energies were too low, by 0.45 eV on average (17%; DD-r²SCAN's missed by 12% and HISS's by 11%) and by up to 1.3 in ZnO, though changes over 0.2 eV within a host all had the right sign. Ten widths in GaN were within 11% on average, but their order was unreliable.", "cross_sections": "Missed badly. 30 of 44 got a value. The 16 that release under three times their relaxation energy were off by a median factor of 10, and by up to 10⁵. The other 14 were off by a median factor of about 6,000, and by up to 10¹⁰ or more, nearly all too low, as were all 7 at attractive centres.", "barriers": "Missed. The cross-sections' own had a value for only 11, which missed by 0.02 eV on average, or as much as their size. Of the 16 classical barriers on the curves, 8 were under 0.1 eV, and the rest were 0.12 to 2.3 eV. So a high barrier or a small cross-section here doesn't show that the real capture is slow."}, "known_error": "A random sample, of 69 levels of 25 defects, was repeated in HSE06 in a cell about twice as large, at one k-point. In gaps over 2 eV the levels moved by 0.3% of the gap on average, the relaxation energies by 1.5% of their mean and the barriers by 5% of theirs. In narrower gaps those were 1.3%, 7% and 27%, the last mostly in a few cases. Cross-sections typically moved under twofold, but at worst by over 10⁵ (in Ge). By the later, fuller set of those repeats, about one in nine distances between the minima, and one in seven Huang–Rhys factors, moved by 10% or more. Searching 26 crossings in all coordinates changed their barriers by about 20% of their mean, and lowered 5 by over 0.1 eV. In a small cell, VASP's HSE06 repeated 172 sums of the two relaxation energies to 0.3% of their mean in the wider gaps, and to 0.5% in the narrower. In one more it ended in another electronic state, and was 55% higher. A barrier that rests on an extended curve is rough. Searching 61 defects again, with three times the random moves, found a lower state at 7 of their 183 stable charges (4%).", "definitions": "Q is the mass-weighted distance along the straight line from the higher charge's minimum (x = 0) to the lower's (x = 1). A charge's relaxation energy is its energy at the other's structure above its own minimum. Its phonon energy is from the cell's curvature along Q about that minimum, and its Huang–Rhys factor counts the phonons in its relaxation. A barrier on the curves is the least classical energy at which the two states meet, with the carrier at its band's edge. Tunnelling or a crossing off the line can make a real activation energy far lower, and a repulsive centre's field adds to it. Marcus's is (released − λ)²/4λ, for the mean relaxation energy λ, where the two are within twofold. A capture is inverted if it releases more than the final charge's relaxation energy. Light's energies are vertical ones, between the level and that band's edge. They're given where they lie in the gap and both charges keep the carrier on the defect, and don't show that it glows. A width is at half height, for a Gaussian. It takes one vibration along the line for all those in the cell, and so is narrower than they would give wherever soft and stiff ones both take part. A cross-section is for direct capture by many phonons alone, into one final structure, and is the coefficient over √(3kT/m), with the density-of-states mass. It leaves out capture through excited or hydrogen-like states, other vibrations, Auger capture and light, so a real one can be far larger. The carrier is taken to be in its band, though many oxides trap holes by themselves. A host's atom between the sites, with an empty site beside it, has sometimes just swung aside by about 1 Å, with its bonds whole. A small v is a vacancy.", "band_gap_eV": {"HSE06": 1.14, "DD-r²SCAN": 1.15, "HISS": 1.42, "r²SCAN": 0.77}, "level_above_valence_band_eV": {"HSE06": 0.66, "DD-r²SCAN": 0.5, "HISS": 0.77, "r²SCAN": 0.3}, "distance_between_the_minima_u½Å": {"HSE06": 3.47, "DD-r²SCAN": 3.54, "HISS": 3.84, "r²SCAN": 3.4}, "longest_move_of_an_atom_Å": {"HSE06": 0.52, "DD-r²SCAN": 0.53, "HISS": 0.56, "r²SCAN": 0.5}, "states": [{"charge": 1, "net_spin_μB": 0, "structure_in_HSE06": "One As lies on a 4-fold site of Si, with 1 C at 2.12 Å and 3 Si at 2.47 Å. One C lies on a 4-fold site of Si, with 3 Si at 2.02 Å and 1 As at 2.12 Å. Those two atoms are 2.12 Å apart.", "relaxation_energy_eV": {"HSE06": 0.69, "DD-r²SCAN": 0.59, "HISS": 0.83, "r²SCAN": 0.48}, "phonon_energy_meV": {"HSE06": 36, "DD-r²SCAN": 34, "HISS": 38, "r²SCAN": 32}, "Huang_Rhys_factor": {"HSE06": 19.0, "DD-r²SCAN": 18.0, "HISS": 22.0, "r²SCAN": 15.0}}, {"charge": 0, "net_spin_μB": 1, "structure_in_HSE06": "One As lies on a 4-fold site of Si, with 3 Si at 2.40 Å and 1 C at 2.83 Å. One C lies 0.56 Å from a 4-fold site of Si, with 3 Si at 1.92 Å. Those two atoms are 2.83 Å apart.", "relaxation_is_a_rough_one_from_an_extended_curve_in": "HSE06, DD-r²SCAN, HISS and r²SCAN", "relaxation_energy_eV": {"HSE06": 0.46, "DD-r²SCAN": 0.54, "HISS": 0.68, "r²SCAN": 0.44}, "phonon_energy_meV": {"HSE06": 20, "DD-r²SCAN": 21, "HISS": 23, "r²SCAN": 20}, "Huang_Rhys_factor": {"HSE06": 23.0, "DD-r²SCAN": 26.0, "HISS": 30.0, "r²SCAN": 22.0}}], "electron_capture": {"reaction": "As_Si–C_Si(+1) + e⁻ → As_Si–C_Si(0)", "centre": "attractive", "energy_released_eV": {"HSE06": 0.48, "DD-r²SCAN": 0.65, "HISS": 0.65, "r²SCAN": 0.47}, "barrier_rests_on_an_extended_curve_in": "HSE06, DD-r²SCAN, HISS and r²SCAN", "barrier_on_the_curves_eV": {"HSE06": 0.0, "DD-r²SCAN": 0.02, "HISS": 0.0, "r²SCAN": 0.0}, "Marcus's_barrier_eV": {"HSE06": 0.0, "DD-r²SCAN": 0.0, "HISS": 0.0, "r²SCAN": 0.0}, "doubts_on_the_cross_section": "A value over 1.3e-13 cm² passes what s-wave scattering allows at 300 K, so it only shows that the capture is very fast.", "direct_multiphonon_cross_section_at_300_K_cm²": {"HSE06": 3e-13, "DD-r²SCAN": 1.8e-13, "HISS": 2.9e-13, "r²SCAN": 2.9e-13}, "its_range_among_the_hybrids_in_decades": 0.2, "in_HSE06": {"coupling_eV_per_u½Å": 0.021, "coupling_taken_at": "As_Si–C_Si(0)", "Sommerfeld_factor_at_300_K": 7.4, "coefficient_at_300_K_cm³_per_s": 6.2e-06, "cross_section_cm²": {"150 K": 7e-13, "450 K": 1.7e-13}, "its_activation_energy_near_300_K_eV": -0.03}}, "hole_capture": {"reaction": "As_Si–C_Si(0) + h⁺ → As_Si–C_Si(+1)", "centre": "neutral", "energy_released_eV": {"HSE06": 0.66, "DD-r²SCAN": 0.5, "HISS": 0.77, "r²SCAN": 0.3}, "barrier_on_the_curves_eV": {"HSE06": 0.0, "DD-r²SCAN": 0.01, "HISS": 0.0, "r²SCAN": 0.04}, "Marcus's_barrier_eV": {"HSE06": 0.0, "DD-r²SCAN": 0.0, "HISS": 0.0, "r²SCAN": 0.01}, "no_cross_section": "No usable electron–phonon coupling was obtained."}, "agreement_between_methods": {"the_level_lies": {"in the gap's upper half": "HSE06 and HISS", "in the gap's lower half": "DD-r²SCAN and r²SCAN"}, "the_lower_barrier_on_the_curves_is": {"neither, within 0.05 eV or both too high": "HSE06, DD-r²SCAN, HISS and r²SCAN"}, "the_electron's_capture_is": {"inverted": "HSE06, DD-r²SCAN and r²SCAN", "not inverted": "HISS"}, "the_hole's_capture_is": {"not inverted": "HSE06, DD-r²SCAN, HISS and r²SCAN"}, "range_of_λ_among_the_hybrids_as_percent_of_its_mean": 30}, "atoms_in_HSE06": {"orbital_that_takes_the_carrier": "By Löwdin's projections at x = 0.4 and one k-point, which can make like atoms differ, it has 28% on C1 (mostly p) and 20% on As1 (mostly p), and 8% on the half of the atoms that is furthest from the defect.", "bonds_and_near_distances_that_change_most_Å_from_+1_to_0": ["As1–C1 2.121 → 2.831", "Si3–C1 2.018 → 1.916", "Si1–C1 2.018 → 1.916", "Si2–C1 2.018 → 1.916", "Si6–As1 2.469 → 2.396", "Si5–As1 2.469 → 2.396"], "columns": "atom | place at x = 0, in Å from the defect's middle | move to x = 1, in Å | moments at x = 0 and 1, in μB", "nearest_atoms": ["As1 | -0.61 0.61 0.61 | -0.11 0.11 0.11 | 0.00 0.11", "C1 | 0.61 -0.61 -0.61 | 0.30 -0.30 -0.30 | 0.00 0.44", "Si1 | 1.76 0.58 -1.76 | 0.07 -0.09 -0.07 | 0.00 0.03", "Si2 | -0.58 -1.76 -1.76 | 0.09 -0.07 -0.07 | 0.00 0.03", "Si3 | 1.76 -1.76 0.58 | 0.07 -0.07 -0.09 | 0.00 0.03", "Si4 | 0.64 2.12 2.12 | -0.10 0.05 0.05 | 0.00 0.02", "Si5 | -2.12 2.12 -0.64 | -0.05 0.05 0.10 | 0.00 0.02", "Si6 | -2.12 -0.64 2.12 | -0.05 0.10 0.05 | 0.00 0.02"]}, "curves_in_HSE06": {"columns": "x | Q in u½Å | the cell's energy in eV above its own minimum, of As_Si–C_Si(+1) | of As_Si–C_Si(0). Brackets mark a point that the curve leaves out, as one charge's electrons are changing their state there or before it, and a dash one that wasn't obtained.", "points": ["-0.76 | -2.63 | 2.686 | –", "-0.62 | -2.15 | 1.470 | –", "-0.45 | -1.58 | 0.641 | (1.154)", "-0.33 | -1.14 | 0.286 | (0.788)", "0.00 | 0.00 | 0.000 | (0.412)", "0.20 | 0.69 | 0.058 | 0.300", "0.40 | 1.39 | 0.189 | 0.186", "0.60 | 2.08 | 0.350 | 0.088", "0.80 | 2.78 | 0.519 | 0.023", "1.00 | 3.47 | 0.686 | 0.000", "1.50 | 5.19 | 1.102 | 0.156", "1.96 | 6.82 | (1.639) | 0.616", "2.43 | 8.45 | – | 1.414", "2.91 | 10.11 | – | 2.611"]}, "host_crystal": {"primitive_cell_Å": ["0.0000 2.7221 -2.7221", "-2.7221 -2.7221 0.0000", "0.0000 2.7221 2.7221"], "supercell_matrix": [[-3, -6, -3], [-3, 0, 3], [-3, 0, -3]], "nearest_image_Å": 16.3, "means_over_directions_in_HSE06": {"optical_permittivity": 11.22, "static_permittivity": 11.2}, "masses_of_one_band_and_valley_in_HSE06": {"electron": {"density_of_states": 0.32, "harmonic_mean": 0.26}, "hole": {"density_of_states": 0.57, "harmonic_mean": 0.22}}}, "notes_on_the_results": {"notes_with_values_in_HSE06_unless_they_name_another_method": ["In the search for starts this pair at +1 and 0 lay above its separated parts at every Fermi level, so there it isn't bound, and would last only while they can't move."]}, "run_times": ["HSE06 relaxation and search for lower electronic states in our DFT code, 3 runs (216 atoms): 33 to 53 s each on one H100.", "HSE06 in our DFT code: both charges' relaxations, the points of both curves, and the searches for lower electronic states (216 atoms): 450 s on one H100.", "HSE06 relaxation of the perfect supercell, and band edges in the primitive cell, in our DFT code (216 atoms): 16 s on one H200.", "HSE06 electron–phonon couplings with the band edges in our DFT code (216 atoms): 388 s on one H100.", "DD-r²SCAN in our DFT code: both charges' relaxations, the points of both curves, and the searches for lower electronic states (216 atoms): 587 s on one H100.", "DD-r²SCAN relaxation of the perfect supercell, and band edges in the primitive cell, in our DFT code (216 atoms): 20 s on one H200.", "HISS in our DFT code: both charges' relaxations, the points of both curves, and the searches for lower electronic states (216 atoms): 498 s on one H100.", "HISS relaxation of the perfect supercell, and band edges in the primitive cell, in our DFT code (216 atoms): 29 s on one H200.", "r²SCAN in our DFT code: both charges' relaxations, the points of both curves, and the searches for lower electronic states (216 atoms): 2,860 s on 32 vCPUs (AMD EPYC 9755).", "r²SCAN relaxation of the perfect supercell, and band edges in the primitive cell, in our DFT code (216 atoms): 44 s on 32 vCPUs (AMD EPYC)."]}